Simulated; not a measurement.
{"material": "amorphous SiO₂/largely crystalline HfO₂ with an oxide layer of 75% Sr and 25% Li", "family": "dipole layers between amorphous silica and largely crystalline hafnia", "design": {"dopant": "Sr", "codopant": "Li", "share": 25}, "added_cations_1e14_per_cm2": {"Li": 1.81, "Sr": 5.44}, "method": "Learned potentials made this structure. NEP89 quenched the two films, and PET-MAD relaxed them, and then, with every mass set to 25 u, melted the middle of the stack at 5000 K, held it at 3200 K for 4.5 ps, cooled it to 1400 K in 9 ps and then to 100 K, and relaxed it. r²SCAN at 500 eV (PAW, Γ point, dipole correction) then relaxed it for up to 12 steps, towards 0.12 eV/Å. Atoms tagged 0 stayed where the potentials put them, and those tagged 2 moved as one body. The undoped stacks' and crystalline oxides' values were calculated beforehand in the DFT code, with the same PAW files. A threshold shift is the vacuum step of a blank, which is the same stack with a layer of HfO₂, less this stack's.", "check_against_measurements": "This method missed its check: for six elements, differences between mean shifts were 0.32 V off, where 0.25 was allowed and predicting no change gives 0.44. That supports a large change's direction, and not its size. The other quantities are unchecked. No measured shift was compared for Li. Measured with Sr alone, in other stacks: the most negative of five caps of unknown dose (Kirsch et al., Applied Physics Letters, 2008), whose shifts were 0.25 to 0.6 V in size (Sivasubramani et al., VLSI Symposium 2007).", "limits": "There is no silicon channel, gate metal or fixed charge, and the layer was put at the interface by hand. The potentials have no explicit long-range electrostatics. PET-MAD's energies favour large dipoles more than r²SCAN's do, so it probably exaggerates differences between layers. The slab's free faces can set its gap. The melt's height is fixed by an assumed volume for each oxide, which the added thickness mostly repeats.", "note": "This is one small glass. Its step scatters from glass to glass by 0.6 to 1.2 V, depending on the layer, so only the mean of many is a prediction. A state's shares are as the DFT code divides it among the atoms, and another division would give other shares.", "zero_of_the_shifts": "The blank only adds HfO₂ to HfO₂, which should shift nothing, yet its vacuum step lies 0.26 ± 0.05 V from that of the stack with no layer, for an unknown cause. So the zero of these shifts is unsure by about that much, and those from the blank were mostly more negative than the measured ones.", "threshold_shift_of_all_cells_V": {"mean": -1.219, "standard_error": 0.075, "cells": 128, "mean_from_the_stack_with_no_layer": -0.954}, "r2SCAN": {"vacuum_step_hafnia_less_silica_eV": -0.252, "slab_gap_eV": 4.268, "highest_filled_state_shares": {"O": 0.95, "Si": 0.0, "Hf": 0.04, "Sr": 0.01, "Li": 0.0}, "lowest_empty_state_shares": {"O": 0.63, "Si": 0.12, "Hf": 0.02, "Sr": 0.18, "Li": 0.04}, "threshold_shift_V": -0.764, "largest_force_left_eV_per_angstrom": 0.108, "dopants": {"Li": {"effective_coordination_number": 2.43, "oxygen_bond_angstrom": 1.968, "share_of_its_oxygens_on_Si": 1.0, "share_of_its_oxygens_on_Hf": 0.0}, "Sr": {"effective_coordination_number": 5.27, "oxygen_bond_angstrom": 2.547, "share_of_its_oxygens_on_Si": 0.72, "share_of_its_oxygens_on_Hf": 0.44}}, "Si_O_Si_bridges": 39, "oxygens_on_one_Si": 18, "O_O_bonds": 0}, "structure_from_the_learned_potentials": {"cell_angstrom": [10.5, 10.5, 29.0], "elements": "O Si O O O Si Si Si Si O O Si O O O O Si O O O O O O Si O Si O O O O O Si O O O O Si O O Si O O Si O Si Si O O O Si Si Si Si O Si Si O Si O O O Si Si O O O O O O O O O O Hf O O O Hf Hf Hf O O O Hf O O O O Hf Hf Hf Hf O Hf Hf O O O O O Hf Hf O O O Hf Hf Hf O O O O O O O Hf O O O O O O O Hf O O Hf Hf Hf O O Hf O O O O Hf O O O O O O Hf Sr O O Sr Li O Sr O Sr O Sr Sr Li O O", "tags": "100111011111110000011000110101110111101010111000010100011101000001110001222211122121211111112122112221212221222211121112211212122111221122112212111111111111111", "positions_angstrom": [[4.931, 10.2, 11.944], [4.524, 10.298, 5.98], [1.972, 4.996, 6.526], [3.421, 0.152, 9.938], [3.152, 1.663, 12.113], [7.358, 2.195, 16.283], [3.104, 3.962, 7.096], [7.193, 7.505, 13.01], [6.129, 0.577, 12.663], [0.774, 8.139, 10.504], [6.975, 7.918, 11.472], [0.805, 8.896, 11.922], [6.036, 6.437, 13.455], [7.383, 4.299, 10.928], [4.598, 0.019, 7.618], [3.506, 0.895, 5.316], [0.924, 6.164, 6.991], [7.426, 4.479, 6.373], [9.435, 8.549, 8.69], [10.435, 6.091, 14.944], [10.144, 10.004, 12.075], [1.912, 10.171, 6.921], [0.801, 6.593, 8.56], [9.848, 1.529, 6.324], [7.894, 0.855, 15.575], [4.72, 5.847, 12.694], [3.828, 8.836, 5.755], [7.624, 0.135, 12.25], [4.62, 3.964, 6.429], [0.003, 5.058, 12.526], [5.314, 8.764, 9.601], [10.174, 7.368, 9.548], [3.237, 8.404, 8.274], [8.636, 3.228, 16.27], [3.472, 5.63, 13.622], [5.138, 8.624, 16.192], [3.395, 0.162, 11.633], [7.57, 10.186, 7.573], [8.596, 6.792, 13.322], [2.565, 8.672, 6.8], [2.277, 9.576, 12.115], [9.697, 3.078, 6.73], [6.694, 3.593, 12.257], [2.391, 8.37, 15.739], [3.579, 8.482, 16.733], [2.15, 1.126, 6.199], [9.974, 0.565, 7.637], [9.91, 5.659, 6.607], [6.497, 2.114, 6.96], [5.858, 7.476, 10.415], [7.138, 0.727, 6.389], [9.006, 0.58, 11.503], [8.919, 4.444, 7.078], [8.658, 4.427, 8.697], [4.135, 9.626, 8.902], [7.306, 4.997, 9.456], [6.082, 2.095, 11.9], [10.196, 6.362, 13.366], [6.092, 4.233, 8.575], [0.544, 7.787, 13.095], [2.488, 2.455, 7.095], [8.942, 10.105, 8.455], [6.124, 3.7, 7.032], [1.508, 7.546, 6.317], [8.492, 1.073, 5.544], [6.606, 6.464, 9.394], [8.764, 0.27, 9.91], [9.212, 6.362, 10.253], [3.309, 4.565, 8.561], [6.03, 0.002, 5.444], [0.724, 1.404, 5.467], [4.629, 6.684, 11.226], [3.598, 2.88, 21.866], [5.349, 3.997, 22.147], [0.102, 5.407, 21.665], [5.342, 5.368, 23.616], [1.939, 4.204, 19.91], [7.165, 0.445, 19.562], [7.102, 5.651, 19.604], [7.101, 1.414, 23.256], [7.099, 0.157, 21.675], [5.823, 2.77, 16.196], [1.848, 0.118, 23.628], [5.32, 3.106, 18.324], [7.096, 8.131, 21.857], [5.354, 9.509, 20.025], [1.855, 10.055, 19.972], [8.315, 8.38, 16.145], [6.837, 9.64, 15.625], [3.692, 0.302, 19.542], [0.108, 5.834, 19.435], [1.902, 3.214, 17.892], [3.587, 5.408, 21.665], [9.07, 3.063, 18.426], [8.852, 3.996, 22.15], [8.845, 5.371, 23.617], [0.395, 1.876, 18.34], [7.049, 6.996, 17.984], [8.854, 0.118, 23.626], [5.349, 0.119, 23.63], [5.346, 9.249, 22.157], [3.468, 5.707, 19.537], [3.596, 0.156, 21.673], [5.292, 6.759, 19.835], [0.101, 2.881, 21.868], [3.592, 6.659, 23.251], [1.849, 3.998, 22.153], [10.5, 0.235, 19.476], [0.1, 0.158, 21.669], [0.095, 8.132, 21.86], [5.352, 2.561, 23.676], [1.841, 7.811, 23.68], [8.889, 4.29, 20.007], [3.717, 4.435, 17.915], [3.382, 1.885, 18.346], [3.6, 1.412, 23.256], [5.339, 4.234, 20.018], [8.777, 9.498, 19.998], [3.817, 7.117, 17.661], [1.852, 2.561, 23.684], [5.347, 7.808, 23.678], [10.174, 9.71, 17.834], [5.451, 1.536, 19.658], [7.094, 6.661, 23.246], [7.314, 1.825, 17.927], [7.092, 5.407, 21.661], [5.49, 8.188, 18.447], [8.847, 9.249, 22.153], [0.101, 1.41, 23.257], [10.182, 6.95, 17.707], [5.161, 4.304, 12.232], [8.793, 8.247, 18.241], [7.103, 2.882, 21.863], [8.842, 7.811, 23.677], [6.955, 9.655, 17.971], [0.118, 4.391, 17.959], [1.845, 9.249, 22.154], [3.594, 8.132, 21.866], [2.082, 3.312, 15.931], [1.835, 6.794, 19.605], [1.846, 5.369, 23.627], [8.85, 2.562, 23.683], [8.869, 1.545, 19.822], [0.095, 6.663, 23.25], [0.102, 8.805, 15.567], [9.448, 2.055, 11.85], [7.108, 4.322, 18.116], [9.861, 3.122, 13.906], [9.57, 4.657, 10.987], [8.811, 6.823, 19.828], [4.166, 2.974, 10.227], [5.694, 0.661, 14.207], [2.249, 5.8, 15.663], [3.738, 9.604, 17.928], [4.035, 2.646, 14.39], [8.165, 5.755, 15.968], [2.739, 6.263, 9.248], [7.497, 3.735, 13.595], [6.989, 8.791, 13.899]]}, "structure_after_r2SCAN": {"cell_angstrom": [10.5, 10.5, 29.0], "elements": "O Si O O O Si Si Si Si O O Si O O O O Si O O O O O O Si O Si O O O O O Si O O O O Si O O Si O O Si O Si Si O O O Si Si Si Si O Si Si O Si O O O Si Si O O O O O O O O O O Hf O O O Hf Hf Hf O O O Hf O O O O Hf Hf Hf Hf O Hf Hf O O O O O Hf Hf O O O Hf Hf Hf O O O O O O O Hf O O O O O O O Hf O O Hf Hf Hf O O Hf O O O O Hf O O O O O O Hf Sr O O Sr Li O Sr O Sr O Sr Sr Li O O", "tags": "100111011111110000011000110101110111101010111000010100011101000001110001222211122121211111112122112221212221222211121112211212122111221122112212111111111111111", "positions_angstrom": [[5.012, 10.279, 11.911], [4.524, 10.298, 5.98], [1.972, 4.996, 6.526], [3.45, 0.168, 9.934], [3.216, 1.737, 12.087], [7.365, 2.783, 16.162], [3.104, 3.962, 7.096], [7.178, 7.692, 13.025], [6.188, 0.725, 12.567], [0.885, 8.327, 10.385], [7.029, 8.024, 11.449], [0.878, 9.047, 11.827], [6.078, 6.526, 13.38], [7.422, 4.41, 10.92], [4.598, 0.019, 7.618], [3.506, 0.895, 5.316], [0.924, 6.164, 6.991], [7.426, 4.479, 6.373], [9.435, 8.549, 8.69], [10.565, 6.594, 15.008], [10.251, 10.189, 11.975], [1.912, 10.171, 6.921], [0.801, 6.593, 8.56], [9.848, 1.529, 6.324], [7.899, 1.432, 15.464], [4.792, 5.919, 12.596], [3.828, 8.836, 5.755], [7.716, 0.27, 12.28], [4.62, 3.964, 6.429], [-0.065, 5.192, 12.745], [5.361, 8.789, 9.544], [10.257, 7.441, 9.567], [3.237, 8.404, 8.274], [8.646, 3.816, 16.153], [3.513, 5.741, 13.487], [5.215, 9.227, 16.148], [3.469, 0.233, 11.629], [7.57, 10.186, 7.573], [8.608, 7.053, 13.421], [2.565, 8.672, 6.8], [2.361, 9.653, 12.115], [9.697, 3.078, 6.73], [6.705, 3.634, 12.178], [2.543, 8.913, 15.55], [3.647, 9.092, 16.634], [2.15, 1.126, 6.199], [9.974, 0.565, 7.637], [9.91, 5.659, 6.607], [6.497, 2.114, 6.96], [5.961, 7.533, 10.362], [7.138, 0.727, 6.389], [9.059, 0.718, 11.445], [8.919, 4.444, 7.078], [8.658, 4.427, 8.697], [4.135, 9.626, 8.902], [7.305, 5.003, 9.425], [6.147, 2.16, 11.672], [10.21, 6.602, 13.432], [6.092, 4.233, 8.575], [0.58, 7.936, 12.96], [2.488, 2.455, 7.095], [8.942, 10.105, 8.455], [6.124, 3.7, 7.032], [1.508, 7.546, 6.317], [8.492, 1.073, 5.544], [6.724, 6.515, 9.347], [8.744, 0.313, 9.888], [9.375, 6.447, 10.374], [3.309, 4.565, 8.561], [6.03, 0.002, 5.444], [0.724, 1.404, 5.467], [4.723, 6.72, 11.124], [3.64, 3.622, 21.746], [5.39, 4.739, 22.027], [0.143, 6.149, 21.545], [5.384, 6.11, 23.496], [1.965, 4.919, 19.789], [7.198, 1.126, 19.43], [7.15, 6.326, 19.488], [7.143, 2.156, 23.137], [7.141, 0.899, 21.555], [5.809, 3.312, 16.091], [1.889, 0.859, 23.509], [5.324, 3.777, 18.21], [7.138, 8.873, 21.738], [5.404, 10.216, 19.894], [1.895, 10.744, 19.861], [8.428, 8.981, 16.038], [6.913, 10.147, 15.5], [3.727, 0.97, 19.416], [0.169, 6.508, 19.332], [1.914, 3.872, 17.791], [3.628, 6.15, 21.546], [9.094, 3.718, 18.322], [8.894, 4.737, 22.03], [8.887, 6.112, 23.497], [0.423, 2.548, 18.242], [7.108, 7.668, 17.893], [8.896, 0.86, 23.507], [5.391, 0.86, 23.51], [5.388, 9.99, 22.037], [3.516, 6.406, 19.414], [3.637, 0.898, 21.553], [5.343, 7.455, 19.746], [0.143, 3.622, 21.748], [3.634, 7.401, 23.131], [1.891, 4.74, 22.034], [10.542, 0.912, 19.354], [0.142, 0.9, 21.549], [0.136, 8.874, 21.741], [5.394, 3.302, 23.556], [1.883, 8.553, 23.56], [8.916, 4.982, 19.884], [3.729, 5.107, 17.771], [3.398, 2.563, 18.272], [3.642, 2.153, 23.137], [5.364, 4.935, 19.882], [8.815, 10.2, 19.878], [3.864, 7.759, 17.593], [1.893, 3.302, 23.564], [5.388, 8.55, 23.559], [10.25, 10.366, 17.719], [5.49, 2.224, 19.529], [7.135, 7.403, 23.126], [7.357, 2.464, 17.808], [7.133, 6.148, 21.541], [5.55, 8.859, 18.354], [8.888, 9.99, 22.033], [0.142, 2.151, 23.137], [10.251, 7.633, 17.615], [5.182, 4.35, 12.178], [8.853, 8.931, 18.157], [7.144, 3.623, 21.743], [8.884, 8.552, 23.558], [7.016, 10.305, 17.828], [0.133, 5.058, 17.839], [1.886, 9.99, 22.034], [3.636, 8.873, 21.747], [2.128, 3.814, 15.843], [1.883, 7.49, 19.503], [1.887, 6.11, 23.507], [8.892, 3.303, 23.564], [8.898, 2.23, 19.712], [0.136, 7.404, 23.13], [0.223, 9.138, 15.534], [9.474, 2.208, 11.755], [7.141, 4.976, 17.997], [9.788, 3.204, 13.94], [9.582, 4.774, 11.141], [8.865, 7.516, 19.725], [4.142, 2.99, 10.199], [5.75, 0.964, 14.092], [2.448, 6.28, 15.522], [3.747, 10.265, 17.787], [4.016, 2.981, 14.344], [8.335, 6.341, 16.034], [2.812, 6.312, 9.208], [7.459, 3.716, 13.539], [6.848, 8.958, 13.908]]}, "run_times": ["melt and quench of 2 cells with the learned potential PET-MAD, 64 runs (159 atoms): 2,457 to 6,247 s each on 4 vCPUs (AMD EPYC, Intel Xeon).", "r²SCAN relaxation, 128 runs (159 atoms): 148 to 805 s each on 16 vCPUs (AMD EPYC, Intel Xeon).", "HSE06 single point, 4 runs (159 atoms): 485 to 818 s each on 16 vCPUs (AMD EPYC, Intel Xeon)."]}